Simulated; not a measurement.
{"formula": "MgHg2CdTe4", "space_group": "I-42m", "property": "point defect", "of": {"defect": "Cd on Mg's site"}, "method": {"name": "HSE06 supercell at one k-point, with the atoms held where r²SCAN+rVV10 left them after a search in PBEsol, and corrected for its size", "program": "VASP 6.6.1, with our DFT code for the band gap and the permittivities, and pydefect 0.10.1 for the correction", "known_error": "This sort of defect wasn't checked systematically, but donors' levels deeper than 0.1 eV were 0.3 eV from measured ones on average, and anion vacancies' 0.5 eV."}, "notes": ["Charges from +2 to −2 were calculated, in a supercell of 48 atoms whose images lie 12.2 Å apart. There, at one mean-value k-point, away from Γ, VASP relaxed 16 defect structures with PBEsol, and then, with r²SCAN+rVV10, the best at each charge that the defect held. A relaxation stops, often at its first step in the second functional, once it is predicted to gain under 4 meV more in the first or 8 meV in the second, and that gain is counted. One that runs out of steps may have up to 50 meV left. The size correction (after Kumagai and Oba) uses a static permittivity of 13.0 to 15.5 by axis.", "An electron that might trap itself beside it wasn't sought. Only the nearest neighbours are listed, so longer bonds may be left out.", "The remaining notes are on the crystal's structure and ground state.", "The ground state's two gaps alone don't show whether spin–orbit coupling has inverted the bands.", "Without spin–orbit coupling, a narrow gap in r²SCAN+rVV10 of a compound of Sb, Te, Hg or Tl can be too wide as well as too narrow.", "With spin–orbit coupling a gap in r²SCAN+rVV10 is usually too narrow, unless the bands are inverted, so it needn't be nearer the real one than the gap without."], "structure": {"cell": {"a": 6.513, "c": 12.954}, "sites": [["Mg", "2a", 0, 0, 0], ["Hg", "4d", 0, 0.5, 0.25], ["Cd", "2b", 0, 0, 0.5], ["Te", "8i", 0.2475, 0.2475, 0.1231]], "relaxed_in": "r²SCAN+rVV10", "starting_structure": "a calculated one from the Alexandria database"}, "values": {"host_band_gap_eV": 1.11, "stable_charges": [0], "transition_levels": []}, "ground_state": {"method": "r²SCAN+rVV10", "program": "our DFT code", "energy_above_hull_meV_per_atom": 11, "magnetic_order": "none"}, "notes_on_the_results": {"notes": ["VASP then ran HSE06 on one of the defect's structures and on the perfect cell, with the atoms held. Those are the states that were stable in r²SCAN or might become so, and the hybrid hasn't tested any other charge. The valence-band top is the perfect cell's highest level, moved by r²SCAN's step from its k-point to the true top, and the gap of 1.1 eV is HSE06's by our DFT code. These values leave out spin–orbit coupling, which narrows the ground state's gap by 0.24 eV.", "The defect is neutral at every Fermi level, with no level found in the gap. No positive state was found to be stable in the gap. No negative state was found to be stable in the gap.", "Counting from the valence-band top, the study from r²SCAN+rVV10's energies, in the same gap, has no level in the gap.", "At a charge of 0, it has 4 Te at 2.83 Å, where Mg had 4 Te at 2.78 Å."]}, "run_times": {"this_property": ["Our DFT code, r²SCAN single point, 2 runs (8 atoms): 9 s (32 k-points) and 15 s (147 k-points) on 4 vCPUs (AMD EPYC).", "Our DFT code, r²SCAN single point with band energies, 3 runs (8 atoms, 75 k-points): from 11 s (bands at 3 k-points) to 27 s (bands at 61 k-points) on 4 vCPUs (AMD EPYC), summing to 50 s.", "Our DFT code, HSE06 single point (8 atoms, 75 k-points): 44 s on 16 vCPUs (AMD EPYC).", "Our DFT code, r²SCAN DFPT Γ-point phonons, permittivity and Born charges with their ground state (8 atoms, 147 k-points, further k-points of its own for the field's response): 89 s on 16 vCPUs (AMD EPYC).", "pydefect, finite-size charge corrections, 13 runs: 2 to 4 s each on 4 vCPUs (Intel Xeon), summing to 36 s.", "Its runs, timed or not, include those on the perfect crystal, and the semilocal search for the defect's structures."]}}